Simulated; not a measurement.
{"formula": "Li2PbGeSe4", "space_group": "I-42m", "property": "relaxed structure and formation energy", "method": {"name": "r²SCAN", "program": "dft", "known_error": "On compounds other than oxides and halides in our tests, it missed measured formation enthalpies by 0.06 eV per atom and volumes by 1.6% on average. Its competing phases and elements may have used any of our builds. Put on one zero, their energies agreed within 0.13 meV per atom in nine of ten, but about one magnetic run in fifty ended in another state."}, "notes": ["A learned potential took the relaxation's first steps, and DFT finished it. No distortion of lower symmetry was looked for, except any that an order of spins or orbitals brings, so the crystal may be unstable against one.", "The values with spin–orbit coupling rest on a further run, with no atom moved. All the others leave it out. In our tests on four compounds of Pb, formation energies lay 0.12 eV per atom below measured enthalpies on average without the coupling, and 0.03 below with it.", "The hull is built from a list of measured and predicted phases of these elements, in the same method. Most of those were relaxed by a learned potential and then loosely by DFT, which in a few left the potential's cell as it was.", "Without spin–orbit coupling, which lowers free atoms of Tl, Pb, Bi and Po, the cohesive energy is too high.", "The formation energy is relative to bcc Li, fcc Pb, diamond Ge and trigonal Se.", "Without spin–orbit coupling, the gap in r²SCAN of a compound of Pb, Bi or Po can be far wider than the real one, as it is in PbTe and Bi₂Te₃.", "With spin–orbit coupling a gap in r²SCAN is usually too narrow, so it needn't be nearer the real one than the gap without."], "values": {"formation_energy_eV_per_atom": -0.85, "energy_above_hull_meV_per_atom": 0, "cohesive_energy_eV_per_atom": 3.35, "band_gap_eV": 1.92, "gap_is_direct": false, "least_direct_gap_eV": 2.04, "density_g_per_cm3": 5.27, "volume_Å3_per_atom": 24.0, "magnetic_order": "none", "formation_energy_with_spin_orbit_eV_per_atom": -0.819, "band_gap_with_spin_orbit_eV": 1.16, "least_direct_gap_with_spin_orbit_eV": 1.31, "dimensions_of_bonding": 3, "is_polar": false, "nearest_neighbours_Å": {"Ge–Se": 2.36, "Li–Se": 2.57, "Pb–Se": 3.21}, "neighbours": {"Li": "4 Se at 2.57 Å [LiSe₄, with angles of 94 and 149°]", "Pb": "8 Se (4 at 3.21 and 4 at 3.35 Å) [PbSe₈ triangular dodecahedron]", "Ge": "4 Se at 2.36 Å [GeSe₄ tetrahedron]", "Se": "1 Ge at 2.36 Å, 2 Li at 2.57 Å and 2 Pb at 3.21 and 3.35 Å"}, "shortest_distances_of_other_pairs_Å": {"Li–Pb": 3.99, "Li–Ge": 3.99}, "lowest_mixture_of_other_formulas": [{"formula": "Li4GeSe4", "space_group": "P4_2/nmc", "share_of_atoms": 0.562, "formation_energy_eV_per_atom": -1.101, "structure_is_by_analogy": true}, {"formula": "Pb2GeSe4", "space_group": "P2_1/c", "share_of_atoms": 0.438, "formation_energy_eV_per_atom": -0.527, "structure_is_by_analogy": true}], "energy_above_that_mixture_meV_per_atom": 0}, "structure": {"cell": {"a": 6.863, "c": 8.152}, "sites": [["Li", "4d", 0, 0.5, 0.25], ["Pb", "2a", 0, 0, 0], ["Ge", "2b", 0, 0, 0.5], ["Se", "8i", 0.1997, 0.1997, 0.3354]], "relaxed_in": "r²SCAN", "before_relaxation": {"source": "a calculated one, made by putting other elements into a structure from the Materials Project or the Crystallography Open Database and relaxing it with the learned potential PET-OMat", "space_group": "I-42m", "cell": {"a": 6.906, "c": 8.228}, "sites": [["Li", "4d", 0, 0.5, 0.25], ["Pb", "2a", 0, 0, 0], ["Ge", "2b", 0, 0, 0.5], ["Se", "8i", 0.2, 0.2, 0.3332]]}}, "notes_on_the_results": {"notes": ["Through its 4 Se, Li shares edges with 4 Pb, and corners with 4 Li (Li–Se–Li 141°) and 4 Ge. Through its 8 Se, Pb shares edges with 8 Li and 2 Ge, and corners with 8 Pb and 4 Ge. Through its 4 Se, Ge shares edges with 2 Pb, and corners with 8 Li and 4 Pb.", "Another structure of this formula, one from OQMD in space group Cm, lies 1 meV per atom below the crystal, which counts as a tie, and has nearly the same volume.", "No moments survive from a start with parallel spins.", "The band gap is indirect, from the zone-boundary point k = (0, 0, 1) to a point near k = (0.29, 0.29, 0.57). The least direct gap lies at the zone-boundary point k = (0, 0, 1). Here k is in the reciprocal axes of the conventional cell."]}, "run_times": {"relaxation_and_ground_state": ["The learned potential PET-MAD, first guess at the structure, which DFT may not use (8 atoms): 15 s on 4 vCPUs (Intel Xeon).", "r²SCAN single point, 2 runs (8 atoms): 6 s (3×3×3 k-mesh) and 14 s (75 k-points, spin-polarised) on 4 vCPUs (Intel Xeon).", "r²SCAN relaxation, 2 runs (8 atoms): 13 s (75 k-points, 5 steps) and 22 s (192 k-points, 4 steps) on 4 vCPUs (Intel Xeon).", "r²SCAN single point with band energies, 2 runs (8 atoms, 75 k-points): 16 s (bands at 33 k-points) and 23 s (bands at 60 k-points) on 4 vCPUs (Intel Xeon).", "r²SCAN+SOC single point with band energies (8 atoms, 3×3×3 k-mesh, bands at 10 k-points): 19 s on 4 vCPUs (Intel Xeon).", "r²SCAN+SOC single point with band energies (8 atoms, 3×3×3 k-mesh, with a search for the band edges over many further k-points): 7 s on 16 vCPUs (Intel Xeon).", "Together these used 10 vCPU-minutes."]}}